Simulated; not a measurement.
{"material": "amorphous Hf₅₂Al₃₅Ti₁₃ oxide", "nominal_atomic_percent": {"Al": 12.39, "Hf": 18.41, "O": 64.6, "Ti": 4.6}, "how_its_cells_were_made": "The learned potential PET-MAD-S 1.6 cooled 6 melts of about 98 atoms (starting temperature 3900 to 4400 K) at 86 to 96 K/ps, with its pressure corrected to DFT's, to 45% of their starting temperature, and then to 300 K in a few ps. VASP, in r²SCAN+rVV10 without spin, then relaxed each glass's atoms and volume at 0 K. Springs kept the hot anions from pairing. So fast a quench leaves more disorder than a real glass has, and the composition may really crystallise or unmix.", "cell": "Number 4 of 6. One cell's values scatter about the glass's.", "atoms_in_the_cell": {"Al": 12, "Hf": 18, "O": 62, "Ti": 4}, "structure": {"method": "A learned potential's quench, last relaxed in r²SCAN+rVV10 by our DFT code.", "cubic_cell_side_angstrom": 10.318, "positions_angstrom": {"Al": [[5.43, 2.99, 0.0], [5.39, 8.08, 4.3], [9.36, 1.24, 2.51], [9.92, 6.77, 6.9], [4.99, 5.0, 4.58], [7.57, 6.04, 5.63], [7.86, 4.55, 8.27], [5.63, 10.28, 9.22], [10.24, 1.88, 5.04], [6.64, 8.99, 6.73], [3.12, 1.08, 0.26], [4.38, 7.21, 6.65]], "Hf": [[9.42, 9.35, 4.77], [7.72, 1.48, 7.24], [1.99, 4.67, 5.59], [1.01, 8.82, 1.38], [4.58, 7.05, 1.67], [7.01, 4.99, 2.11], [6.64, 7.16, 9.3], [2.04, 8.79, 5.68], [3.06, 8.13, 9.33], [0.16, 3.84, 2.02], [8.26, 1.99, 10.3], [2.39, 2.06, 7.39], [9.83, 6.53, 3.54], [7.48, 3.08, 4.51], [2.3, 4.37, 9.69], [7.43, 8.92, 1.63], [4.49, 0.91, 5.29], [9.62, 9.0, 8.69]], "O": [[6.18, 5.55, 8.14], [0.58, 2.22, 3.37], [3.76, 7.73, 5.05], [8.01, 5.32, 4.02], [2.21, 3.8, 1.55], [1.23, 2.76, 5.88], [0.35, 4.59, 0.01], [8.72, 3.04, 8.7], [5.58, 8.69, 2.59], [5.62, 9.58, 5.22], [2.24, 2.06, 9.4], [6.56, 9.11, 10.12], [6.74, 6.82, 1.18], [3.34, 4.58, 4.01], [6.1, 0.24, 7.57], [4.27, 2.21, 1.07], [3.93, 10.12, 9.66], [7.9, 8.13, 7.98], [5.44, 6.35, 3.51], [8.16, 9.97, 6.25], [5.31, 8.16, 7.85], [9.99, 2.1, 0.99], [9.17, 8.34, 0.35], [0.14, 10.1, 2.67], [0.51, 6.91, 1.69], [4.67, 4.93, 1.46], [6.6, 3.17, 7.69], [10.23, 6.93, 8.68], [6.35, 4.59, 5.66], [0.79, 8.09, 4.16], [4.09, 5.44, 6.27], [1.23, 9.15, 9.71], [8.98, 7.26, 5.39], [3.02, 0.28, 6.65], [8.77, 0.53, 8.85], [7.99, 0.52, 1.55], [0.18, 8.7, 6.83], [8.17, 5.72, 9.63], [2.9, 8.09, 1.34], [4.72, 7.18, 10.04], [8.53, 8.28, 3.18], [4.09, 2.66, 6.55], [8.47, 3.07, 2.73], [8.64, 5.42, 6.94], [2.4, 6.26, 9.69], [8.79, 0.98, 4.16], [6.32, 7.33, 5.74], [6.25, 1.51, 9.78], [5.78, 3.73, 3.36], [4.39, 3.82, 9.17], [2.14, 4.14, 7.7], [6.96, 3.63, 0.58], [8.88, 2.65, 5.96], [9.03, 5.41, 1.8], [1.08, 6.25, 6.1], [2.83, 7.86, 7.38], [6.34, 1.77, 5.38], [3.04, 9.93, 4.19], [0.76, 0.28, 5.16], [2.26, 0.38, 1.58], [3.49, 1.96, 3.69], [0.6, 4.85, 3.83]], "Ti": [[9.81, 6.26, 0.05], [3.8, 3.54, 2.45], [1.98, 0.8, 3.34], [5.12, 4.16, 7.44]]}}, "density": {"method": "The volume that VASP's r²SCAN+rVV10 gave after the learned potential's quench.", "known_error": "It was 4% from the measured density (root mean square) in 45 oxide glasses and dense films.", "g_per_cm3": 7.13}, "thermal_conductivity": {"method": "Calculated by the harmonic theory of Allen and Feldman, in r²SCAN+rVV10 without spin, by our plane-wave PAW DFT code. That relaxed the cell's atoms again at its volume, to 0.003 eV/Å, and found its force constants by perturbation theory, at 500 eV and Γ. They were interpolated to 4×4×4 wavevectors, with the long-ranged forces of the Born charges. A mode's diffusivity sums its couplings to the others by the heat flux, and we gave that sum's delta function a Gaussian's standard deviation of 1.3 meV, which is four spacings of the lower half of the modes. The modes have Bose–Einstein statistics, and the structure is frozen at every temperature. Anharmonicity, the long free paths of sound waves, any electrons' heat and a film's interfaces are left out.", "known_error": "It usually reads low, and it failed its check on films. For about 55 bulk oxide glasses at room temperature, it gave a median 0.8 of the measured value, and 0.65 to 1.1 for eight in ten. About a quarter of those were measured as diffusivities, which we multiplied by our own heat capacities. For 19 oxide and nitride films the median was 0.8 too, but that range was 0.5 to 1.6, and it predicted the changes between one laboratory's films no better than assuming none. In–Zn and In–Ga–Zn oxides read 0.45 to 0.75, and no oxide of Hf or Zr could be checked. Other temperatures are nearly unchecked, and the cold values can be much lower still, as Si₃N₄'s was at 100 K.", "at_300_k_w_per_m_k": 0.897, "along_x_y_and_z_at_300_k_w_per_m_k": [0.849, 0.917, 0.926], "by_temperature_w_per_m_k": {"100 K": 0.365, "150 K": 0.551, "200 K": 0.701, "250 K": 0.814, "300 K": 0.897, "400 K": 1.0, "500 K": 1.07, "600 K": 1.1}}, "dielectric_response": {"method": "Perturbation theory in r²SCAN+rVV10 by our DFT code, on a shifted 2×2×2 mesh, with the ions' part from the harmonic modes at Γ. One soft mode can dominate that part in a cell.", "known_error": "These weren't themselves checked against measurements. In 356 oxide cells both constants were a median 2% above those of a method in VASP, whose static constant erred by about 25% against measured oxides. That one was 1.6 to 1.8 times too high for five of nine films with much La or Zr, and only 0.4 to 0.6 of the four highest measured constants, those of Nb₂O₅, SrTa₂O₆, LaLuO₃ and a bismuth borate.", "electronic_dielectric_constant": 4.11, "static_dielectric_constant": 19.0, "mean_born_charges_e": {"Al": 3.0, "Hf": 4.98, "O": -2.35, "Ti": 4.93}}, "run_times": ["r²SCAN+rVV10 relaxation, perturbation theory with a field and Allen–Feldman sums in our DFT code (96 atoms): 620 s on 16 vCPUs (AMD EPYC)."]}